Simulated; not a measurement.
{"formula": "Ba5Ru2O9Br2", "space_group": "P6_3/mmc", "property": "infrared spectrum", "method": {"name": "r²SCAN, from the harmonic vibrations at Γ and the Born charges, with those charges from Berry phases, and with the electronic permittivity in HSE06", "program": "dft", "known_error": "In our tests of r²SCAN on 200 measured infrared and Raman lines of 41 crystals, half of the frequencies were within 1.6% and nine in ten within 7%, soft ones worst, but no intensity was compared with a measurement; none of those tests was on a magnet."}, "notes": ["In our tests HSE06's electronic permittivity was 5% below the measured one in MnO, and 7 to 25% below PBEsol+U's in four oxides.", "By symmetry, the optical modes are 7A1g + 8E1g + 10E2g, seen in Raman spectra alone; 7A2u + 9E1u, seen in infrared spectra alone; and A1u + 2A2g + 8B1g + 2B1u + B2g + 7B2u + 8E2u, seen in neither.", "Only a few kinds of bond are examined in naming a mode's motion, so it may also stretch others.", "The magnetic order has less symmetry than the atoms, and the modes are averaged over its domains, so any splitting that it causes is left out.", "The lines are at their harmonic, transverse frequencies. Stability away from Γ wasn't calculated. Intensities are areas, averaged over directions and for a mole of the formula as it's written. A relative one has the largest as 100, and is null where symmetry forbids the line. Brackets give the direction of the field that is absorbed. Only the main shares of the kinetic energy are given.", "The remaining notes are on the crystal's structure and ground state.", "r²SCAN can choose the wrong magnetic order, or give one to a crystal that really has none."], "caution": "Some of these results are doubtful; see the notes after them.", "values": {"infrared_active_lines": 16, "strongest_line_cm-1": 614, "its_intensity_km_per_mol": 5526, "total_intensity_km_per_mol": 12141, "highest_polar_longitudinal_frequency_cm-1": 758, "lines": [{"frequency_cm-1": 15, "symmetry": "E2g", "relative_intensity": null, "raman_active": true, "kinetic_energy": "Ba 62%, Ru 19%"}, {"frequency_cm-1": 38, "symmetry": "B1g", "relative_intensity": null, "raman_active": false, "kinetic_energy": "Ba 63%, Ru 19%"}, {"frequency_cm-1": 41, "symmetry": "E2u", "relative_intensity": null, "raman_active": false, "kinetic_energy": "Br 60%, Ba 31%"}, {"frequency_cm-1": 51, "symmetry": "E1g", "relative_intensity": null, "raman_active": true, "kinetic_energy": "Ba 49%, Br 36%"}, {"frequency_cm-1": 55, "symmetry": "E1u (⊥ c)", "relative_intensity": 0, "raman_active": false, "kinetic_energy": "Br 79%"}, {"frequency_cm-1": 65, "symmetry": "E2g", "relative_intensity": null, "raman_active": true, "kinetic_energy": "Br 86%"}, {"frequency_cm-1": 69, "symmetry": "E2u", "relative_intensity": null, "raman_active": false, "kinetic_energy": "Ba 44%, Br 38%"}, {"frequency_cm-1": 71, "symmetry": "A2g", "relative_intensity": null, "raman_active": false, "kinetic_energy": "O 100%", "motion": "turns Ru₂O₉ groups"}, {"frequency_cm-1": 71, "symmetry": "B1u", "relative_intensity": null, "raman_active": false, "kinetic_energy": "O 100%", "motion": "turns Ru₂O₉ groups"}, {"frequency_cm-1": 72, "symmetry": "E1g", "relative_intensity": null, "raman_active": true, "kinetic_energy": "Br 63%, Ba 27%"}, {"frequency_cm-1": 85, "symmetry": "B2u", "relative_intensity": null, "raman_active": false, "kinetic_energy": "Br 55%, Ba 42%"}, {"frequency_cm-1": 87, "symmetry": "E2g", "relative_intensity": null, "raman_active": true, "kinetic_energy": "Ba 91%"}, {"frequency_cm-1": 87, "symmetry": "E1u (⊥ c)", "relative_intensity": 1, "raman_active": false, "kinetic_energy": "Ba 92%"}, {"frequency_cm-1": 91, "symmetry": "A2u (∥ c)", "relative_intensity": 0, "raman_active": false, "kinetic_energy": "Ba 80%, Br 19%"}, {"frequency_cm-1": 94, "symmetry": "B1g", "relative_intensity": null, "raman_active": false, "kinetic_energy": "Ba 80%, Br 20%"}, {"frequency_cm-1": 98, "symmetry": "E1g", "relative_intensity": null, "raman_active": true, "kinetic_energy": "Ba 95%"}, {"frequency_cm-1": 98, "symmetry": "E2u", "relative_intensity": null, "raman_active": false, "kinetic_energy": "Ba 96%"}, {"frequency_cm-1": 99, "symmetry": "A1g", "relative_intensity": null, "raman_active": true, "kinetic_energy": "Br 67%, Ba 32%"}, {"frequency_cm-1": 100, "symmetry": "B1g", "relative_intensity": null, "raman_active": false, "kinetic_energy": "Ba 62%, Ru 17%, Br 17%"}, {"frequency_cm-1": 105, "symmetry": "E1g", "relative_intensity": null, "raman_active": true, "kinetic_energy": "O 57%, Ba 27%, Ru 16%", "motion": "turns Ru₂O₉ groups"}, {"frequency_cm-1": 105, "symmetry": "E2u", "relative_intensity": null, "raman_active": false, "kinetic_energy": "O 57%, Ba 27%, Ru 16%", "motion": "turns Ru₂O₉ groups"}, {"frequency_cm-1": 107, "symmetry": "A2u (∥ c)", "relative_intensity": 1, "raman_active": false, "kinetic_energy": "Ba 70%, Br 16%"}, {"frequency_cm-1": 114, "symmetry": "E2g", "relative_intensity": null, "raman_active": true, "kinetic_energy": "Ba 99%"}, {"frequency_cm-1": 114, "symmetry": "E1u (⊥ c)", "relative_intensity": 0, "raman_active": false, "kinetic_energy": "Ba 99%"}, {"frequency_cm-1": 117, "symmetry": "A2u (∥ c)", "relative_intensity": 0, "raman_active": false, "kinetic_energy": "Br 52%, Ba 46%"}, {"frequency_cm-1": 118, "symmetry": "A1g", "relative_intensity": null, "raman_active": true, "kinetic_energy": "Ba 88%"}, {"frequency_cm-1": 123, "symmetry": "B2u", "relative_intensity": null, "raman_active": false, "kinetic_energy": "Ba 93%"}, {"frequency_cm-1": 125, "symmetry": "B1g", "relative_intensity": null, "raman_active": false, "kinetic_energy": "Br 58%, Ba 42%"}, {"frequency_cm-1": 125, "symmetry": "E2g", "relative_intensity": null, "raman_active": true, "kinetic_energy": "O 43%, Ba 32%, Ru 25%", "motion": "shifts Ru₂O₉ groups"}, {"frequency_cm-1": 125, "symmetry": "E1u (⊥ c)", "relative_intensity": 31, "raman_active": false, "kinetic_energy": "O 43%, Ba 33%, Ru 25%", "motion": "shifts Ru₂O₉ groups"}, {"frequency_cm-1": 139, "symmetry": "A1g", "relative_intensity": null, "raman_active": true, "kinetic_energy": "Ba 66%, Br 32%"}, {"frequency_cm-1": 147, "symmetry": "B2g", "relative_intensity": null, "raman_active": false, "kinetic_energy": "O 100%", "motion": "bends Ru₂O₉ groups"}, {"frequency_cm-1": 147, "symmetry": "A1u", "relative_intensity": null, "raman_active": false, "kinetic_energy": "O 100%", "motion": "bends Ru₂O₉ groups"}, {"frequency_cm-1": 150, "symmetry": "B2u", "relative_intensity": null, "raman_active": false, "kinetic_energy": "Ba 50%, Br 44%"}, {"frequency_cm-1": 153, "symmetry": "A2u (∥ c)", "relative_intensity": 5, "raman_active": false, "kinetic_energy": "Ba 45%, Ru 39%, O 16%"}, {"frequency_cm-1": 178, "symmetry": "B1g", "relative_intensity": null, "raman_active": false, "kinetic_energy": "Ba 52%, Ru 39%"}, {"frequency_cm-1": 181, "symmetry": "E2g", "relative_intensity": null, "raman_active": true, "kinetic_energy": "O 89%", "motion": "bends Ru₂O₉ groups"}, {"frequency_cm-1": 181, "symmetry": "E1u (⊥ c)", "relative_intensity": 2, "raman_active": false, "kinetic_energy": "O 89%", "motion": "bends Ru₂O₉ groups"}, {"frequency_cm-1": 235, "symmetry": "A1g", "relative_intensity": null, "raman_active": true, "kinetic_energy": "Ru 70%, O 18%", "motion": "bends Ru₂O₉ groups"}, {"frequency_cm-1": 236, "symmetry": "B2u", "relative_intensity": null, "raman_active": false, "kinetic_energy": "Ru 69%, O 18%", "motion": "bends Ru₂O₉ groups"}, {"frequency_cm-1": 244, "symmetry": "E2u", "relative_intensity": null, "raman_active": false, "kinetic_energy": "O 51%, Ru 48%", "motion": "bends Ru₂O₉ groups"}, {"frequency_cm-1": 244, "symmetry": "E1g", "relative_intensity": null, "raman_active": true, "kinetic_energy": "O 51%, Ru 48%", "motion": "bends Ru₂O₉ groups"}, {"frequency_cm-1": 251, "symmetry": "A2g", "relative_intensity": null, "raman_active": false, "kinetic_energy": "O 100%", "motion": "bends Ru₂O₉ groups"}, {"frequency_cm-1": 251, "symmetry": "B1u", "relative_intensity": null, "raman_active": false, "kinetic_energy": "O 100%", "motion": "bends Ru₂O₉ groups"}, {"frequency_cm-1": 299, "symmetry": "E2u", "relative_intensity": null, "raman_active": false, "kinetic_energy": "O 86%", "motion": "bends Ru₂O₉ groups"}, {"frequency_cm-1": 299, "symmetry": "E1g", "relative_intensity": null, "raman_active": true, "kinetic_energy": "O 86%", "motion": "bends Ru₂O₉ groups"}, {"frequency_cm-1": 303, "symmetry": "E1u (⊥ c)", "relative_intensity": 1, "raman_active": false, "kinetic_energy": "O 95%", "motion": "bends Ru₂O₉ groups"}, {"frequency_cm-1": 303, "symmetry": "E2g", "relative_intensity": null, "raman_active": true, "kinetic_energy": "O 95%", "motion": "bends Ru₂O₉ groups"}, {"frequency_cm-1": 344, "symmetry": "A2u (∥ c)", "relative_intensity": 4, "raman_active": false, "kinetic_energy": "O 88%", "motion": "bends Ru₂O₉ groups"}, {"frequency_cm-1": 355, "symmetry": "B1g", "relative_intensity": null, "raman_active": false, "kinetic_energy": "O 92%", "motion": "bends Ru₂O₉ groups"}, {"frequency_cm-1": 362, "symmetry": "B2u", "relative_intensity": null, "raman_active": false, "kinetic_energy": "O 90%", "motion": "bends Ru₂O₉ groups"}, {"frequency_cm-1": 362, "symmetry": "A1g", "relative_intensity": null, "raman_active": true, "kinetic_energy": "O 90%", "motion": "bends Ru₂O₉ groups"}, {"frequency_cm-1": 375, "symmetry": "E1u (⊥ c)", "relative_intensity": 6, "raman_active": false, "kinetic_energy": "O 82%, Ru 18%", "motion": "bends Ru₂O₉ groups"}, {"frequency_cm-1": 375, "symmetry": "E2g", "relative_intensity": null, "raman_active": true, "kinetic_energy": "O 82%, Ru 18%", "motion": "bends Ru₂O₉ groups"}, {"frequency_cm-1": 428, "symmetry": "E1g", "relative_intensity": null, "raman_active": true, "kinetic_energy": "O 100%", "motion": "stretches Ru–O antisymmetrically"}, {"frequency_cm-1": 428, "symmetry": "E2u", "relative_intensity": null, "raman_active": false, "kinetic_energy": "O 100%", "motion": "stretches Ru–O antisymmetrically"}, {"frequency_cm-1": 450, "symmetry": "E1u (⊥ c)", "relative_intensity": 28, "raman_active": false, "kinetic_energy": "O 91%", "motion": "stretches Ru–O"}, {"frequency_cm-1": 450, "symmetry": "E2g", "relative_intensity": null, "raman_active": true, "kinetic_energy": "O 91%", "motion": "stretches Ru–O"}, {"frequency_cm-1": 548, "symmetry": "A1g", "relative_intensity": null, "raman_active": true, "kinetic_energy": "O 92%", "motion": "stretches Ru–O symmetrically"}, {"frequency_cm-1": 548, "symmetry": "B2u", "relative_intensity": null, "raman_active": false, "kinetic_energy": "O 92%", "motion": "stretches Ru–O symmetrically"}, {"frequency_cm-1": 552, "symmetry": "A2u (∥ c)", "relative_intensity": 15, "raman_active": false, "kinetic_energy": "O 86%", "motion": "stretches Ru–O"}, {"frequency_cm-1": 575, "symmetry": "B1g", "relative_intensity": null, "raman_active": false, "kinetic_energy": "O 89%", "motion": "stretches Ru–O"}, {"frequency_cm-1": 603, "symmetry": "E1g", "relative_intensity": null, "raman_active": true, "kinetic_energy": "O 89%", "motion": "stretches Ru–O antisymmetrically"}, {"frequency_cm-1": 603, "symmetry": "E2u", "relative_intensity": null, "raman_active": false, "kinetic_energy": "O 89%", "motion": "stretches Ru–O antisymmetrically"}, {"frequency_cm-1": 614, "symmetry": "E1u (⊥ c)", "relative_intensity": 100, "raman_active": false, "kinetic_energy": "O 85%", "motion": "stretches Ru–O antisymmetrically"}, {"frequency_cm-1": 614, "symmetry": "E2g", "relative_intensity": null, "raman_active": true, "kinetic_energy": "O 85%", "motion": "stretches Ru–O antisymmetrically"}, {"frequency_cm-1": 724, "symmetry": "A2u (∥ c)", "relative_intensity": 21, "raman_active": false, "kinetic_energy": "O 95%", "motion": "stretches Ru–O symmetrically"}, {"frequency_cm-1": 756, "symmetry": "B1g", "relative_intensity": null, "raman_active": false, "kinetic_energy": "O 93%", "motion": "stretches Ru–O symmetrically"}, {"frequency_cm-1": 761, "symmetry": "A1g", "relative_intensity": null, "raman_active": true, "kinetic_energy": "O 94%", "motion": "stretches Ru–O symmetrically"}, {"frequency_cm-1": 762, "symmetry": "B2u", "relative_intensity": null, "raman_active": false, "kinetic_energy": "O 94%", "motion": "stretches Ru–O symmetrically"}]}, "structure": {"cell": {"a": 5.847, "c": 25.781}, "sites": [["Ba", "2c", "1/3", "2/3", 0.25], ["Ba", "4f", "1/3", "2/3", 0.0873], ["Ba", "4f", "1/3", "2/3", 0.6735], ["Ru", "4e", 0, 0, 0.1955], ["O", "6h", 0.8493, 0.6986, 0.25], ["O", "12k", 0.1598, 0.3196, 0.1588], ["Br", "4f", "1/3", "2/3", 0.546]], "relaxed_in": "r²SCAN", "starting_structure": "a calculated one from the Materials Project"}, "ground_state": {"method": "r²SCAN", "program": "dft", "energy_above_hull_meV_per_atom": 0, "magnetic_order": "antiferromagnetic"}, "notes_on_the_results": {"notes": ["The Born charges, as means over directions and each element's atoms, are 2.83 for Ba, 4.09 for Ru, −2.18 for O and −1.36 for Br. A line's dipole needn't follow from the mean Born charges, since their principal values run from 1.17 to 3.88 for Ba, from −4.13 to −1.07 for O and from −1.92 to −1.08 for Br.", "The lowest vibration at Γ, at 15 cm⁻¹, is too near zero to tell whether the crystal would distort.", "The remaining notes are on the crystal's structure and ground state.", "Without a U, the gap in r²SCAN of a compound with moments on an open d shell can be several times too narrow.", "The ground state leaves out spin–orbit coupling, which is strong on Ru, and can change or remove the moments, and with them the order and any gap."]}, "run_times": {"this_property": ["r²SCAN finite-difference Γ-point phonons with their ground state (72 atoms, 12 k-points, spin-polarised): 49 min on 16 vCPUs (Intel Xeon).", "r²SCAN single point with Berry-phase polarisation, 37 runs (72 atoms, 30 k-points, spin-polarised): 70 s to 6.2 min each on 16 vCPUs, summing to 2.4 h.", "HSE06 single point (72 atoms, 6 k-points, spin-polarised): 6.3 min on 16 vCPUs (Intel Xeon).", "HSE06 DFPT permittivity and Born charges with their ground state (72 atoms, 6 k-points, further k-points of its own for the field's response, spin-polarised): 49 min on 32 vCPUs (Intel Xeon).", "Together these used 80 vCPU-hours."]}}